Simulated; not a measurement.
{"formula": "C2H10MoN2O10S2", "space_group": "C2/c", "property": "band gap under pressure", "method": {"name": "r²SCAN+U+rVV10 (U = 2.7 eV on Mo), from cells of slightly less and more volume with the shape and atoms relaxed, at 0 K", "program": "dft", "known_error": "In our tests of r²SCAN on nine mostly stiff crystals without moments, the gap's dE/d ln V was on average 1.0 eV from the measured one and its dE/dP 7 meV per GPa, though a soft crystal's error per GPa can be many times that."}, "notes": ["Its molecules, chains or layers are only weakly bound to one another, so the modulus, and any slope per GPa, is rough.", "The remaining notes are on the crystal's structure and ground state.", "In our tests on oxides, the gap in r²SCAN with a U missed measured ones by 0.5 eV on average, and was about as often too wide as too narrow."], "caution": "Some of these results are doubtful; see the notes after them.", "values": {"gap_slope_with_pressure_meV_per_GPa": -26.5, "gap_slope_with_log_volume_eV": 0.75, "least_direct_gap_slope_with_log_volume_eV": 0.71, "hydrostatic_bulk_modulus_GPa": 28.2}, "structure": {"cell": {"a": 9.665, "b": 13.469, "c": 8.652, "beta": 120.43}, "sites": [["N", "8f", 0.0517, 0.1827, 0.0673], ["H", "8f", 0.0157, 0.1913, 0.5696], ["H", "8f", 0.0977, 0.1115, 0.0942], ["H", "8f", 0.1129, 0.2672, 0.3992], ["H", "8f", 0.1371, 0.1352, 0.3988], ["H", "8f", 0.1453, 0.2333, 0.1148], ["Mo", "4e", 0, 0.5553, 0.25], ["C", "8f", 0.0511, 0.1964, 0.3518], ["S", "8f", 0.2503, 0.4261, 0.1776], ["O", "8f", 0.0864, 0.3679, 0.6677], ["O", "8f", 0.1073, 0.4244, 0.2009], ["O", "8f", 0.122, 0.0124, 0.6909], ["O", "8f", 0.1947, 0.4712, 0.9925], ["O", "8f", 0.1986, 0.1763, 0.8219]], "relaxed_in": "r²SCAN+U+rVV10 (U = 2.7 eV on Mo)", "starting_structure": "a measured one from the Crystallography Open Database"}, "ground_state": {"method": "r²SCAN+U+rVV10", "program": "dft", "energy_above_hull_meV_per_atom": 103, "band_gap_eV": 3.29, "magnetic_order": "none"}, "notes_on_the_results": {"notes": ["With 2% less and more volume (steps of 0.02 in ln V), and the shape and atoms relaxed, the pressure changes by +0.61 and −0.51 GPa, which is a bulk modulus of 28.2 GPa. Each 1% of volume changes a by 0.51%, b by 0.35% and c by 0.20%, and the angles too.", "The r²SCAN+U+rVV10 gap changes by −15 meV when squeezed and by +15 meV when stretched, so dE/d ln V is 0.75 eV and dE/dP is −26.5 meV per GPa.", "The least direct gap changes by −14 meV when squeezed and by +14 meV when stretched, so its dE/d ln V is 0.71 eV and its dE/dP is −25.2 meV per GPa.", "A slope of under 1 eV in the volume is within the method's error, so even its sign is unsure."]}, "run_times": {"this_property": ["r²SCAN+U+rVV10 relaxation in a fixed cell, 9 runs (54 atoms, 84 k-points): from 13 s (1 step) to 99 s (7 steps) on 16 vCPUs, summing to 5.5 min.", "r²SCAN+U+rVV10 single point with band energies, 3 runs (54 atoms, 84 k-points, bands at 38 k-points): 13 to 27 s each on 16 vCPUs, summing to 54 s.", "Together these used 1.7 vCPU-hours."]}}